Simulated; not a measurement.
{"step": "BH3* → BH2* + H*", "covered_by": "B*, 11 in the cell, or 10.3 a nm²", "face": "Rh(211)", "about": "Part of a network of reactions for the thermal atomic layer deposition of Rh on itself. The slab was cut from the crystal at rev-vdW-DF2's lattice (a = 3.811 Å), and is 8.4 Å thick, with its lowest 50% of atoms held. It has (111) terraces three atoms wide, between (100) steps. In rev-vdW-DF2's tests of this slab with Cl, CO and an adatom, a finer k-mesh than the energies' moved an energy of adsorption by up to 0.02 eV (1.3%), a wider cell (where the site was the same) by 0.006 eV (0.4%), and more held layers by 0.03 eV (1.7%), where the percentages are of those energies' mean size. The clean slab has no moment in rev-vdW-DF2, but r²SCAN+rVV10 has a magnetic state that is 2 meV an atom lower, which isn't used.", "method": "Plane-wave PAW DFT in our DFT code. rev-vdW-DF2 made the structures and vibrations, from starts that learned potentials proposed, and r²SCAN+rVV10, optB88-vdW and RPBE are single points on those structures. optB88-vdW is close kin to rev-vdW-DF2, so their agreement shows little. RPBE has no dispersion, so it binds large fragments too weakly, to the slab and to each other. A star marks what is adsorbed. Energies are electronic, with no zero-point energy unless they say so. PET-MAD ran with D3 dispersion. The slab is Rh72, with its lowest 36 atoms held, in a cell of 1.07 nm² by 25 Å, with a dipole correction. Its k-mesh is 2×2 shifted for structures and 3×3 for energies, which are extrapolated from a Gaussian smearing of 0.2 eV. Each energy had a search for lower electronic states. rev-vdW-DF2's also tested for a magnet, and the other methods have spin only where it found one. In a bond or a structure the slab's atoms are marked (s) and the layer's (l), and z is from the slab's highest atom under the layer alone. Atoms count as bonded within 1.22 times the sum of their covalent radii plus 0.1 Å, and hollows of different stacking aren't told apart. Wavenumbers are with the slab held still, so by the reduced mass the stretch of a bond to one of its atoms is too low, by up to about half where that atom is much the lighter. The layer is held still too, so the stretch of a heavy atom's bond to one of its light atoms can be several times too low. The layer serves as the surface. Its atoms stay near their places in the lowest arrangement found in which all touch the slab, and none of the slab's moves by over about 1.8 Å. Each energy is taken against that layer alone. Whatever the equation names is added to the whole layer. Whether such a layer would form, or last at a process's temperature, isn't tested here. Each reactant and product is at its lowest found, in a cell of its own with the whole layer.", "the_layer_alone_in_rev-vdW-DF2": {"copies_by_their_bonds": {"B to 5 Rh": 11}, "copies_under_a_slab_atom": 5, "it_rebuilds_the_face": "It moves atoms of the slab by up to about 1.4 Å."}, "search": "The learned potential PET-MAD began 18 scans and 40 guesses with the bonds half made, and refined the lowest. DFT tried 3 of its lowest paths, and a lower one may exist. Moves between sites are taken to be faster than the step.", "known_errors": ["Against 15 barriers of small molecules on Ru, Rh, Ir and NiAl, derived from measurements (three are those of functionals that match molecular beams, one of them RPBE), the mean absolute error was 0.41 eV (46% of the mean size) in rev-vdW-DF2, 0.50 (55%) in r²SCAN+rVV10, 0.35 (39%) in optB88-vdW and 0.16 (18%) in RPBE. On average rev-vdW-DF2 put the 7 from the gas 0.56 eV (77%) too low, the 5 splittings on the surface 0.29 eV (31%) too low and the 3 recombinations 0.28 eV (22%) too high. In rev-vdW-DF2, 29 differences between them of over 0.2 eV (0.87 on average) were 58% off, and 86% had the right sign. So rev-vdW-DF2 missed our pass mark (0.2 eV and 25%, with differences under 50% off and 85% right in sign). RPBE met it. Trends between faces are barely tested. No measured case had a halogen, a precursor or a large ligand, or was on Mo or a silicide.", "That check is of clean faces. Among spectators only two values were checked, water's binding among O on Ru and CO's barrier to burning among O on Rh (with 0.44 of a layer, against the measured 0.5), and the mean absolute error was 0.18 eV (20% of the mean size) in rev-vdW-DF2, 0.33 (37%) in r²SCAN+rVV10, 0.18 (21%) in optB88-vdW and 0.27 (30%) in RPBE. These are too few for a pass.", "A lower arrangement may exist. A fragment that is no step's reactant has seldom had such a start.", "Of 161 random states and tops on covered faces, a search twice as long from another seed found one lower by over 0.1 eV for 29 (18%), by 1.12 eV at most, and only a higher one for 25. It found one for 1 of the 2 that had none.", "In 14 random cases with no spin in the narrower cells, VASP's r²SCAN+rVV10 gave the saddles' heights over their two ends within 0.008 eV of this program's on average (1.0% of their mean size), and 0.04 eV at worst."], "outcome": "The top is a saddle that was converged on DFT's forces, with a negative curvature along its mode. DFT relaxations from its two sides gave the structures before and after it. Those could stop at 0.05 eV/Å, so either may be a shelf and no true minimum.", "top_above_the_reactants_eV": {"covered": {"rev-vdW-DF2": 0.32, "r²SCAN+rVV10": 0.32, "optB88-vdW": 0.33, "RPBE": 0.24, "range": "0.09 eV, 30% of their mean size (0.01 eV without RPBE)"}, "clean": {"rev-vdW-DF2": 0.21, "r²SCAN+rVV10": 0.23, "optB88-vdW": 0.18, "RPBE": 0.15}}, "top_above_the_free_molecule_eV": {"covered": {"rev-vdW-DF2": -2.31, "r²SCAN+rVV10": -2.62, "optB88-vdW": -2.07, "RPBE": -1.71, "range": "0.91 eV, 42% of their mean size (0.55 eV without RPBE)", "signs": "agree"}, "clean": {"rev-vdW-DF2": -2.52, "r²SCAN+rVV10": -2.83, "optB88-vdW": -2.33, "RPBE": -2.0}}, "top_above_the_products_eV": {"covered": {"rev-vdW-DF2": 0.71, "r²SCAN+rVV10": 0.72, "optB88-vdW": 0.72, "RPBE": 0.67, "range": "0.05 eV, 7% of their mean size (0.01 eV without RPBE)"}, "clean": {"rev-vdW-DF2": 0.63, "r²SCAN+rVV10": 0.7, "optB88-vdW": 0.53, "RPBE": 0.49}}, "reaction_energy_eV": {"covered": {"rev-vdW-DF2": -0.4, "r²SCAN+rVV10": -0.4, "optB88-vdW": -0.4, "RPBE": -0.43, "range": "0.03 eV, 7% of their mean size (0.00 eV without RPBE)", "signs": "agree"}, "clean": {"rev-vdW-DF2": -0.42, "r²SCAN+rVV10": -0.47, "optB88-vdW": -0.35, "RPBE": -0.34}}, "rise_of_the_top_from_the_clean_face_eV": {"rev-vdW-DF2": 0.21, "r²SCAN+rVV10": 0.21, "optB88-vdW": 0.26, "RPBE": 0.3, "range": "0.09 eV, 37% of their mean size (0.05 eV without RPBE)", "signs": "agree"}, "rates": {"about": "By transition-state theory, at kT/h over the highest in free energy of the top and the two sides, with no tunnelling, diffusion or count of equivalent paths. Where two fragments meet, a constant is per site, and is to be multiplied by both coverages. The adsorbate's atoms vibrate harmonically on a rigid slab, with imaginary modes and those under 50 cm⁻¹ raised to that, which understates the entropy of what is loosely bound. They leave out the layer's own vibrations and the entropy of its arrangements.", "°C": [200, 300, 400], "forward": {"rev-vdW-DF2_zero_point_change_to_the_top_eV": -0.06, "rev-vdW-DF2_prefactor_over_the_top_at_300_°C_per_s": "1.8e+13", "log10_rate_constant_per_s": {"rev-vdW-DF2": [10.4, 11.0, 11.4], "r²SCAN+rVV10": [10.4, 10.9, 11.4], "optB88-vdW": [10.3, 10.9, 11.3], "RPBE": [11.2, 11.7, 12.0], "range": [0.9, 0.8, 0.7], "range_without_RPBE": [0.1, 0.1, 0.1]}}, "backward": {"rev-vdW-DF2_zero_point_change_to_the_top_eV": -0.01, "rev-vdW-DF2_prefactor_over_the_top_at_300_°C_per_s": "1.0e+13", "log10_rate_constant_per_s": {"rev-vdW-DF2": [5.5, 6.9, 7.8], "r²SCAN+rVV10": [5.4, 6.8, 7.7], "optB88-vdW": [5.4, 6.8, 7.7], "RPBE": [5.9, 7.2, 8.1], "range": [0.5, 0.4, 0.4], "range_without_RPBE": [0.1, 0.1, 0.1]}}, "from_the_gas": {"about": "Of an ideal gas that is trapped at every collision, and then either leaves or takes this step, on 15 sites a nm².", "collisions_per_site_and_s_at_10_Pa": [22000.0, 20000.0, 18000.0], "log10_chance_per_collision": {"rev-vdW-DF2": [0.0, 0.0, 0.0], "r²SCAN+rVV10": [0.0, 0.0, 0.0], "optB88-vdW": [0.0, 0.0, 0.0], "RPBE": [0.0, 0.0, 0.0], "range": [0.0, 0.0, 0.0], "range_without_RPBE": [0.0, 0.0, 0.0]}}}, "in_rev-vdW-DF2": {"apart": {"BH3*": "B to 3 Rh; H to 1 Rh (×3)", "BH2*": "B to 3 Rh; H to 1 Rh", "H*": "H to 3 Rh"}, "along_the_path": {"before": {"eV_against_the_top_on_the_structures_mesh": -0.05, "parting_B1–H2_Å": 1.38, "bonded": "B to 3 Rh; H to 1 Rh (×2)"}, "top": {"eV_against_the_top_on_the_structures_mesh": 0.0, "parting_B1–H2_Å": 1.61, "bonded": "B to 3 Rh; H to 1 Rh (×2)"}, "after": {"eV_against_the_top_on_the_structures_mesh": -0.28, "parting_B1–H2_Å": 2.98, "bonded": "B to 3 Rh; H to 3 Rh; H to 1 Rh"}}, "at_the_top": {"bonds_to_the_slab_Å": {"B1–Rh(s)": [2.17, 2.19, 2.22], "H2–Rh(s)": [1.68], "H4–Rh(s)": [1.72]}, "own_bonds_Å": {"B1–H3": 1.21, "B1–H4": 1.37}, "bader_charge_e": -0.12, "bader_charges_e": {"B1": 0.91, "H2": -0.16, "H3": -0.53, "H4": -0.34}, "work_function_eV": {"the_layer_alone": 5.19, "with_it": 5.18}, "wavenumbers_cm-1": "394i 236 328 367 491 592 658 754 1309 1636 1643 2503", "structure_Å": "B1 0.00 0.00 1.31; H2 1.19 -1.09 1.27; H3 -0.48 -0.21 2.40; H4 0.80 1.08 1.59; Rh(s) -1.55 0.27 -0.26; Rh(s) 0.38 -1.61 -0.10; Rh(s) 1.04 1.32 -0.10"}}, "run_times": ["a search for a fragment's layers with the learned potential PET-MAD (97 atoms): 4,499 s on 16 vCPUs (AMD EPYC).", "anneals by molecular dynamics, and relaxations with a learned potential, and not DFT (83 atoms): 64 s on one shared H100.", "relaxations with a learned potential, and not DFT (83 atoms): 1 s on one shared H100.", "rev-vdW-DF2 relaxation of a slab in our DFT code, 5 runs (83 atoms): 66 to 154 s each on 16 vCPUs (AMD EPYC).", "rev-vdW-DF2 single point on a slab in our DFT code, with a search for lower electronic states, 3 runs (83 to 87 atoms): 66 to 535 s each on 16 vCPUs (AMD EPYC, Intel Xeon).", "a search for a fragment's poses with the learned potential PET-MAD (87 atoms): 188 s on 16 vCPUs (Intel Xeon).", "a search for a step's saddles with the learned potential PET-MAD (87 atoms): 1,738 s on 16 vCPUs (Intel Xeon).", "rev-vdW-DF2 search for a saddle and its ends in our DFT code, with the learned potential PET-MAD choosing the steps (87 atoms): 1,103 s on 16 vCPUs (Intel Xeon).", "r²SCAN+rVV10 single point on a slab in our DFT code, with a search for lower electronic states, 2 runs (83 to 87 atoms): 211 to 545 s each on 16 vCPUs (AMD EPYC, Intel Xeon).", "optB88-vdW single point on a slab in our DFT code, with a search for lower electronic states, 2 runs (83 to 87 atoms): 74 to 134 s each on 16 vCPUs (AMD EPYC, Intel Xeon).", "RPBE single point on a slab in our DFT code, with a search for lower electronic states, 2 runs (83 to 87 atoms): 53 to 69 s each on 16 vCPUs (AMD EPYC).", "rev-vdW-DF2 force constants of an adsorbate by finite differences in our DFT code (87 atoms): 1,025 s on 16 vCPUs (Intel Xeon)."]}